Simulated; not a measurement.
{"formula": "Cu3PS4", "space_group": "Pmn2_1", "property": "point defect", "of": {"defect": "O on S's site", "site": ["S", "4b", 0.2372, 0.668, 0.6183]}, "method": {"name": "HSE06 supercell at one k-point, with the atoms held where r²SCAN left them after a search in PBEsol, and corrected for its size", "program": "VASP 6.6.1, with our DFT code for the band gap and the permittivities, and pydefect 0.10.1 for the correction", "known_error": "This sort of defect wasn't checked systematically, but donors' levels deeper than 0.1 eV were 0.3 eV from measured ones on average, and anion vacancies' 0.5 eV."}, "notes": ["An electron that might trap itself beside it wasn't sought. Only the nearest neighbours are listed, so longer bonds may be left out.", "The remaining notes are on the crystal's structure and ground state.", "r²SCAN puts Cu's and Ag's filled d levels too high, so such a compound's gap is typically 0.6 to 1.1 eV too narrow, and can close."], "caution": "Some of these results are doubtful; see the notes after them.", "values": {"host_band_gap_eV": 2.24, "stable_charges": [0, -2], "transition_levels": [{"charges": "0/-2", "above_valence_band_eV": 2.22, "below_conduction_band_eV": 0.03}]}, "structure": {"cell": {"a": 7.22, "b": 6.291, "c": 6.038}, "sites": [["Cu", "2a", 0, 0.1514, 0], ["Cu", "4b", 0.2471, 0.3248, 0.4924], ["P", "2a", 0, 0.8256, 0.5027], ["S", "2a", 0, 0.1355, 0.6231], ["S", "2a", 0, 0.8213, 0.158], ["S", "4b", 0.2372, 0.668, 0.6183]], "relaxed_in": "r²SCAN", "starting_structure": "a measured one from the Crystallography Open Database"}, "ground_state": {"method": "r²SCAN", "program": "our DFT code", "energy_above_hull_meV_per_atom": 0, "magnetic_order": "none"}, "notes_on_the_results": {"notes": ["Charges from +2 to −2 were calculated, in a supercell of 64 atoms whose images lie 11.3 Å apart. There, at one mean-value k-point, away from Γ, VASP relaxed 16 defect structures with PBEsol, and then, with r²SCAN, the best at each charge that the defect held. A relaxation stops, often at its first step in the second functional, once it is predicted to gain under 4 meV more in the first or 8 meV in the second, and that gain is counted. One that runs out of steps may have up to 50 meV left. The size correction (after Kumagai and Oba) uses a static permittivity of 9.6 to 10.2 by axis. Of three sites it is on the one that is lowest at a charge of 0, by 0.09 and 0.16 eV in PBEsol. Its other charges were started only there, and on another site its levels may differ.", "VASP then ran HSE06 on three of the defect's structures and on the perfect cell, with the atoms held. Those are the states that were stable in r²SCAN or might become so, and the hybrid hasn't tested any other charge. The valence-band top is the perfect cell's highest level, moved by r²SCAN's step from its k-point to the true top, and the gap of 2.2 eV is HSE06's by our DFT code.", "As the Fermi level rises through the gap, the defect's charge goes from 0 to −2. (0/−2) lies 2.22 eV above the valence-band top and 0.03 eV below the conduction-band bottom. It takes more than one electron at once (negative U), and there the charge −1 lies 0.22 eV higher. No positive state was found to be stable in the gap.", "Counting from the valence-band top, the study from r²SCAN's energies, in the same gap, has (0/−2) at 2.10 eV.", "At a charge of 0, it has 1 P at 1.52 Å and 1 Cu at 2.07 Å, where S had 1 P at 2.10 Å and 3 Cu at 2.26 to 2.32 Å, and lies 0.5 Å off the site. At a charge of −2, it has 1 P at 1.53 Å and 1 Cu at 2.17 Å, where S had 1 P at 2.10 Å and 3 Cu at 2.26 to 2.32 Å, and lies 0.4 Å off the site.", "At a charge of −2, HSE06 leaves a force of 0.8 eV/Å, net of any in the perfect cell, on an atom, so that state might gain up to some tenths of an eV by relaxing.", "That near the conduction-band bottom, and at so high a charge, (0/−2) may not lie in the gap at all, given the error of the correction for the cell's size."]}, "run_times": {"this_property": ["Our DFT code, r²SCAN single point (16 atoms, 36 k-points): 8 s on 4 vCPUs (AMD EPYC).", "Our DFT code, HSE06 single point with band energies (16 atoms, 54 k-points, bands at 3 k-points): 85 s on 16 vCPUs (AMD EPYC).", "Our DFT code, r²SCAN single point with band energies (16 atoms, 64 k-points, bands at 4 k-points): 13 s on 4 vCPUs (AMD EPYC).", "Our DFT code, r²SCAN DFPT Γ-point phonons, permittivity and Born charges with their ground state (16 atoms, 96 k-points, further k-points of its own for the field's response): 80 s on 16 vCPUs (AMD EPYC).", "pydefect, finite-size charge corrections, 17 runs: 1 to 3 s each on 4 vCPUs, summing to 37 s.", "Its runs, timed or not, include those on the perfect crystal, and the semilocal search for the defect's structures."]}}